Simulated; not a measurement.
{"formula": "BaV8O21", "space_group": "P-1", "property": "point defect", "of": {"defect": "Mo on V's site", "site": ["V", "2i", 0.4553, 0.1803, 0.0753]}, "method": {"name": "HSE06 supercell at one k-point, with the atoms held where r²SCAN left them after a search in PBEsol, and corrected for its size", "program": "VASP 6.6.1, with our DFT code for the band gap and the permittivities, and pydefect 0.10.1 for the correction"}, "notes": ["But for a few atoms, the crystal's cell is nearly 2 copies of a smaller one. The smaller cell's bands and phonon branches are folded into this one's zone, so a gap may be direct, or a state or mode lie at Γ, only by that folding.", "Only the nearest neighbours are listed, so longer bonds may be left out.", "In such a compound of V, HSE06's gap may be too wide as well as too narrow, and the levels' depths err with it.", "The remaining notes are on the crystal's structure and ground state.", "The gap in r²SCAN is typically 20 to 30% too narrow, by our tests."], "caution": "Some of these results are doubtful; see the notes after them.", "structure": {"cell": {"a": 7.108, "b": 7.745, "c": 14.863, "alpha": 89.04, "beta": 89.86, "gamma": 76.87}, "sites": [["Ba", "2i", 0.2364, 0.053, 0.689], ["V", "2i", 0.0445, 0.8197, 0.9249], ["V", "2i", 0.083, 0.6637, 0.5214], ["V", "2i", 0.0712, 0.6195, 0.7293], ["V", "2i", 0.1568, 0.3772, 0.9275], ["V", "2i", 0.3426, 0.625, 0.0725], ["V", "2i", 0.4306, 0.3813, 0.269], ["V", "2i", 0.4117, 0.3397, 0.4762], ["V", "2i", 0.4553, 0.1803, 0.0753], ["O", "1a", 0, 0, 0], ["O", "1d", 0.5, 0, 0], ["O", "2i", 0.0249, 0.9098, 0.8264], ["O", "2i", 0.0319, 0.8154, 0.4455], ["O", "2i", 0.0639, 0.7698, 0.6242], ["O", "2i", 0.0959, 0.6111, 0.0335], ["O", "2i", 0.1071, 0.5716, 0.8587], ["O", "2i", 0.1423, 0.4236, 0.4667], ["O", "2i", 0.1325, 0.4251, 0.6878], ["O", "2i", 0.1727, 0.3335, 0.2611], ["O", "2i", 0.1913, 0.2344, 0.0492], ["O", "2i", 0.1931, 0.2236, 0.8555], ["O", "2i", 0.303, 0.7777, 0.1427], ["O", "2i", 0.3086, 0.765, 0.9514], ["O", "2i", 0.321, 0.6861, 0.7428], ["O", "2i", 0.3526, 0.5862, 0.523], ["O", "2i", 0.3907, 0.5706, 0.3123], ["O", "2i", 0.3927, 0.4274, 0.1408], ["O", "2i", 0.4026, 0.3872, 0.9652], ["O", "2i", 0.4324, 0.191, 0.5536], ["O", "2i", 0.4489, 0.2289, 0.3752], ["O", "2i", 0.4837, 0.0892, 0.1734]], "relaxed_in": "r²SCAN", "starting_structure": "a calculated one from the Materials Project"}, "values": {"host_band_gap_eV": 2.41, "stable_charges": [1, 0], "further_charges_may_be_stable": true, "transition_levels": [{"charges": "+1/0", "above_valence_band_eV": null, "below_conduction_band_eV": null}]}, "ground_state": {"method": "r²SCAN", "program": "our DFT code", "energy_above_hull_meV_per_atom": 9, "magnetic_order": "none"}, "notes_on_the_results": {"notes": ["Charges from +1 to −1 were calculated, in a supercell of 120 atoms whose images lie 9.2 Å apart. There, at one mean-value k-point, away from Γ, VASP relaxed 13 defect structures with PBEsol, and then, with r²SCAN, the best at each charge that the defect held. A relaxation stops, often at its first step in the second functional, once it is predicted to gain under 4 meV more in the first or 8 meV in the second, and that gain is counted. One that runs out of steps may have up to 50 meV left. The size correction (after Kumagai and Oba) uses a static permittivity of 13 to 31 by axis. Of three sites it is on the one that is lowest at a charge of +1, by 0.10 and 0.18 eV in PBEsol. Its other charges were started only there, and on another site its levels may differ. Of the eight sites that V has, only three were calculated.", "VASP then ran HSE06 on three of the defect's structures and on the perfect cell, with the atoms held. Those are the states that were stable in r²SCAN or might become so, with any other spin that lay lowest in PBEsol but that neither of the two could hold, and the hybrid hasn't tested any other charge. The valence-band top is the perfect cell's highest level, moved by r²SCAN's step from its k-point to the true top, and the gap of 2.4 eV is HSE06's by our DFT code.", "A carrier is widely spread in the hybrid. In so small a cell its exchange with itself and the size correction then make its level too deep, so that isn't settled.", "As the Fermi level rises through the gap, the defect's charge goes from +1 to 0. (+1/0) isn't settled, and came out 1.98 eV above the valence-band top and 0.44 eV below the conduction-band bottom. No negative state was found to be stable in the gap (though the crossing (0/−1) lies only 0.24 eV inside the conduction band).", "Counting from the valence-band top, the study from r²SCAN's energies, in the same gap, has (+1/0) at 2.25 eV.", "At a charge of +1, it has 4 O at 1.70 to 1.90 Å, where V had 4 O at 1.60 to 1.87 Å. At a charge of 0, with one unpaired electron and 62% of the atoms' spin on seven V, it has 4 O at 1.70 to 1.90 Å, where V had 4 O at 1.60 to 1.87 Å.", "At a charge of 0, HSE06 leaves a force of 0.9 eV/Å, net of any in the perfect cell, on an atom, so that state might gain up to some tenths of an eV by relaxing. At a charge of 0 a carrier has a wide orbital, which in so small a cell gains up to 0.08 eV too much by exchange with itself, so it may be bound that much less.", "Where Mo has a partly filled d or f shell, its levels are less sure, since its structures and spins come from semilocal functionals, and a hybrid too can misplace such a shell. At a charge of −1 the extra electrons spread widely from each of the search's usual starting structures that settled in PBEsol, whose conduction band lies too low. So four distorted starting structures were relaxed again at a k-point where that band lies 0.27 eV higher. None gave a settled structure with those electrons localised in the gap. A DX centre isn't ruled out."], "on_the_method": {"known_error": "Twenty donors' levels were 0.13 eV from measured ones on average, but the eight deeper than 0.1 eV were 0.3 off and the worst 1.2."}}, "run_times": {"this_property": ["Our DFT code, r²SCAN single point (60 atoms, 18 k-points): 47 s on 4 vCPUs (Intel Xeon 6975P-C).", "Our DFT code, HSE06 single point (60 atoms, 12 k-points): 5.7 min on 32 vCPUs (Intel Xeon).", "Our DFT code, r²SCAN single point with band energies (60 atoms, 24 k-points, bands at 4 k-points): 18 s on 16 vCPUs (AMD EPYC).", "Our DFT code, r²SCAN DFPT Γ-point phonons, permittivity and Born charges with their ground state (60 atoms, 32 k-points, further k-points of its own for the field's response): 32 min on 16 vCPUs (AMD EPYC).", "pydefect, finite-size charge corrections, 15 runs: 2 to 5 s each on 4 vCPUs, summing to 36 s.", "Its runs, timed or not, include those on the perfect crystal, and the semilocal search for the defect's structures."]}}